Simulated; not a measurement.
{"series": "recombinative desorption, as the site changes (reaction: H* + H* → H₂(g); crystal: Si; face: (001)-2×1; cover of the other sites: none; site's atoms: Si and C)", "what_changes": "the site", "about": "These values are gathered from the members' own records, and the series may have further members that aren't given here. A pair of members is compared in the methods that have both. The methods disagree on it if two put it in opposite orders, each by more than any stated margin, and it's otherwise too close to tell if one is within that margin. Signs are counted likewise. A percentage is null where the mean size is within the margin. Agreement between methods doesn't show that they're right.", "quantities": [{"quantity": "the barrier from the lowest earlier minimum on the surface to the saddle, in eV", "methods_and_checks": ["Plane-wave PAW DFT on slabs in the DFT code, with no zero-point terms. A learned potential proposed the structures, r²SCAN+rVV10 converged them, and any other method is a single point on those. This sort of step missed our check against measurements. Against 6 measured barriers to the desorption of H₂ from Si, Ge and diamond, and of HCl and HBr from Ge, with zero-point terms added and the lowest of our mechanisms for each, r²SCAN+rVV10 was off by 0.33 eV on average (15% of their mean size), and too high in 4. On the same structures the error was 0.34 eV (15%) in HSE06-D3(BJ), 0.43 eV (19%) in rev-vdW-DF2, 0.49 eV (21%) in RPBE. Of 8 differences over 0.3 eV between those cases, r²SCAN+rVV10 had the right sign in 8, and was off by 0.63 eV (39%) on average. Most of the references rest on desorption peaks with an assumed prefactor, and are uncertain by about 15%. The largest misses, on diamond, are each for one mechanism. RPBE has no dispersion term, so can put a state that dispersion binds, as it does a large adsorbed molecule, far too high. The methods' agreement is therefore also counted without it."], "members": [{"member": "at neighbouring atoms of two dimers in one row (Si–H and C–H)", "note": "Its own record lists a doubt.", "r²SCAN+rVV10": 2.88, "HSE06-D3(BJ)": 2.86, "rev-vdW-DF2": 2.47, "RPBE": 2.52}, {"member": "at the two atoms of one dimer (Si–H and C–H)", "r²SCAN+rVV10": 2.78, "HSE06-D3(BJ)": 2.81, "rev-vdW-DF2": 2.66, "RPBE": 2.68}], "agreement": {"margin": 0.03, "all methods but RPBE": {"on_each_member's_sign": {"agree": 2, "disagree": 0}, "on_each_pair's_order": {"agree": 0, "disagree": 1}}, "all methods": {"on_each_member's_sign": {"agree": 2, "disagree": 0}, "on_each_pair's_order": {"agree": 0, "disagree": 1}}, "HSE06-D3(BJ) against r²SCAN+rVV10": {"on_each_member's_sign": {"agree": 2, "disagree": 0}, "on_each_pair's_order": {"agree": 1, "disagree": 0}, "mean_difference": 0.005, "mean_absolute_difference_as_percent_of_the_mean_size": 0.9, "mean_absolute_difference_in_changes_between_members_as_percent_of_their_mean_size": 50.0}, "rev-vdW-DF2 against r²SCAN+rVV10": {"on_each_member's_sign": {"agree": 2, "disagree": 0}, "on_each_pair's_order": {"agree": 0, "disagree": 1}, "mean_difference": -0.265, "mean_absolute_difference_as_percent_of_the_mean_size": 9.4, "mean_absolute_difference_in_changes_between_members_as_percent_of_their_mean_size": 290.0}, "RPBE against r²SCAN+rVV10": {"on_each_member's_sign": {"agree": 2, "disagree": 0}, "on_each_pair's_order": {"agree": 0, "disagree": 1}, "mean_difference": -0.23, "mean_absolute_difference_as_percent_of_the_mean_size": 8.1, "mean_absolute_difference_in_changes_between_members_as_percent_of_their_mean_size": 260.0}}}, {"quantity": "the largest rise on the whole way from the reactants to the products, any desorption included, in eV", "methods_and_checks": ["Plane-wave PAW DFT on slabs in the DFT code, with no zero-point terms. A learned potential proposed the structures, r²SCAN+rVV10 converged them, and any other method is a single point on those. This sort of step missed our check against measurements. Against 6 measured barriers to the desorption of H₂ from Si, Ge and diamond, and of HCl and HBr from Ge, with zero-point terms added and the lowest of our mechanisms for each, r²SCAN+rVV10 was off by 0.33 eV on average (15% of their mean size), and too high in 4. On the same structures the error was 0.34 eV (15%) in HSE06-D3(BJ), 0.43 eV (19%) in rev-vdW-DF2, 0.49 eV (21%) in RPBE. Of 8 differences over 0.3 eV between those cases, r²SCAN+rVV10 had the right sign in 8, and was off by 0.63 eV (39%) on average. Most of the references rest on desorption peaks with an assumed prefactor, and are uncertain by about 15%. The largest misses, on diamond, are each for one mechanism. RPBE has no dispersion term, so can put a state that dispersion binds, as it does a large adsorbed molecule, far too high. The methods' agreement is therefore also counted without it."], "members": [{"member": "at neighbouring atoms of two dimers in one row (Si–H and C–H)", "note": "Its own record lists a doubt.", "r²SCAN+rVV10": 2.88, "HSE06-D3(BJ)": 2.86, "rev-vdW-DF2": 2.47, "RPBE": 2.52}, {"member": "at the two atoms of one dimer (Si–H and C–H)", "r²SCAN+rVV10": 2.78, "HSE06-D3(BJ)": 2.81, "rev-vdW-DF2": 2.66, "RPBE": 2.68}], "agreement": {"margin": 0.03, "all methods but RPBE": {"on_each_member's_sign": {"agree": 2, "disagree": 0}, "on_each_pair's_order": {"agree": 0, "disagree": 1}}, "all methods": {"on_each_member's_sign": {"agree": 2, "disagree": 0}, "on_each_pair's_order": {"agree": 0, "disagree": 1}}, "HSE06-D3(BJ) against r²SCAN+rVV10": {"on_each_member's_sign": {"agree": 2, "disagree": 0}, "on_each_pair's_order": {"agree": 1, "disagree": 0}, "mean_difference": 0.005, "mean_absolute_difference_as_percent_of_the_mean_size": 0.9, "mean_absolute_difference_in_changes_between_members_as_percent_of_their_mean_size": 50.0}, "rev-vdW-DF2 against r²SCAN+rVV10": {"on_each_member's_sign": {"agree": 2, "disagree": 0}, "on_each_pair's_order": {"agree": 0, "disagree": 1}, "mean_difference": -0.265, "mean_absolute_difference_as_percent_of_the_mean_size": 9.4, "mean_absolute_difference_in_changes_between_members_as_percent_of_their_mean_size": 290.0}, "RPBE against r²SCAN+rVV10": {"on_each_member's_sign": {"agree": 2, "disagree": 0}, "on_each_pair's_order": {"agree": 0, "disagree": 1}, "mean_difference": -0.23, "mean_absolute_difference_as_percent_of_the_mean_size": 8.1, "mean_absolute_difference_in_changes_between_members_as_percent_of_their_mean_size": 260.0}}}, {"quantity": "the reaction energy, in eV", "methods_and_checks": ["Plane-wave PAW DFT on slabs in the DFT code, with no zero-point terms. A learned potential proposed the structures, r²SCAN+rVV10 converged them, and any other method is a single point on those. This sort of step missed our check against measurements. Against 6 measured barriers to the desorption of H₂ from Si, Ge and diamond, and of HCl and HBr from Ge, with zero-point terms added and the lowest of our mechanisms for each, r²SCAN+rVV10 was off by 0.33 eV on average (15% of their mean size), and too high in 4. On the same structures the error was 0.34 eV (15%) in HSE06-D3(BJ), 0.43 eV (19%) in rev-vdW-DF2, 0.49 eV (21%) in RPBE. Of 8 differences over 0.3 eV between those cases, r²SCAN+rVV10 had the right sign in 8, and was off by 0.63 eV (39%) on average. Most of the references rest on desorption peaks with an assumed prefactor, and are uncertain by about 15%. The largest misses, on diamond, are each for one mechanism. RPBE has no dispersion term, so can put a state that dispersion binds, as it does a large adsorbed molecule, far too high. The methods' agreement is therefore also counted without it."], "members": [{"member": "at neighbouring atoms of two dimers in one row (Si–H and C–H)", "note": "Its own record lists a doubt.", "r²SCAN+rVV10": 2.01, "HSE06-D3(BJ)": 2.01, "rev-vdW-DF2": 1.62, "RPBE": 1.53}, {"member": "at the two atoms of one dimer (Si–H and C–H)", "r²SCAN+rVV10": 2.19, "HSE06-D3(BJ)": 2.28, "rev-vdW-DF2": 1.97, "RPBE": 1.85}], "agreement": {"margin": 0.03, "all methods but RPBE": {"on_each_member's_sign": {"agree": 2, "disagree": 0}, "on_each_pair's_order": {"agree": 1, "disagree": 0}}, "all methods": {"on_each_member's_sign": {"agree": 2, "disagree": 0}, "on_each_pair's_order": {"agree": 1, "disagree": 0}}, "HSE06-D3(BJ) against r²SCAN+rVV10": {"on_each_member's_sign": {"agree": 2, "disagree": 0}, "on_each_pair's_order": {"agree": 1, "disagree": 0}, "mean_difference": 0.045, "mean_absolute_difference_as_percent_of_the_mean_size": 2.1, "mean_absolute_difference_in_changes_between_members_as_percent_of_their_mean_size": 50.0}, "rev-vdW-DF2 against r²SCAN+rVV10": {"on_each_member's_sign": {"agree": 2, "disagree": 0}, "on_each_pair's_order": {"agree": 1, "disagree": 0}, "mean_difference": -0.305, "mean_absolute_difference_as_percent_of_the_mean_size": 14.5, "mean_absolute_difference_in_changes_between_members_as_percent_of_their_mean_size": 94.4}, "RPBE against r²SCAN+rVV10": {"on_each_member's_sign": {"agree": 2, "disagree": 0}, "on_each_pair's_order": {"agree": 1, "disagree": 0}, "mean_difference": -0.41, "mean_absolute_difference_as_percent_of_the_mean_size": 19.5, "mean_absolute_difference_in_changes_between_members_as_percent_of_their_mean_size": 77.8}}}]}